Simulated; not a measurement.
{"series": "Exchange of hydroxide, oxide or water for HF, to give M(IV) with 2 × fluoride, at a net charge of −1", "what_changes": "the element M", "about": "These values are gathered from the members' own records, and the series may have further members that aren't given here. A pair of members is compared in the methods that have both. The methods disagree on it if two put it in opposite orders, each by more than any stated margin, and it's otherwise too close to tell if one is within that margin. Signs are counted likewise. A percentage is null where the mean size is within the margin. Agreement between methods doesn't show that they're right.", "quantities": [{"quantity": "log₁₀ K of exchange, with 12 outer waters", "methods_and_checks": ["Single points in def2-TZVPD and SMD water, with any CCSD(T) in a local approximation (DLPNO) and near its basis limit, on B3LYP-D4's structures and vibrations of the lowest forms that a learned potential proposed, at 25 °C. Any CCSD(T) has ωB97M-V's outer waters. All methods share their arrangements, which scatter by about 6 kJ/mol a solute, so small differences between members may be chance. We found too few measured constants of this sort to check it. As a rough guide, this is the check of our binding constants. Against 553 binding constants that were measured, or follow from measured constants, ωB97M-V's values with 12 outer waters were 2.5 powers of ten off on average (50% of their mean size), with a mean error of +1.8."], "members": [{"member": "Si", "note": "[SiF(OH)₄]⁻ + HF ⇌ [SiF₂(OH)₃]⁻ + H₂O.", "ωB97M-V": 5.8, "PBE0-D3(BJ)": 5.6, "r²SCAN-D4": 4.9, "CCSD(T)": 5.8}, {"member": "Ge", "note": "[GeF(OH)₄]⁻ + HF ⇌ [GeF₂(OH)₃]⁻ + H₂O.", "ωB97M-V": 5.2, "PBE0-D3(BJ)": 4.7, "r²SCAN-D4": 3.6, "CCSD(T)": 4.7}], "agreement": {"margin": 0.5, "all methods": {"on_each_member's_sign": {"agree": 2, "disagree": 0}, "on_each_pair's_order": {"agree": 1, "disagree": 0}}, "PBE0-D3(BJ) against ωB97M-V": {"on_each_member's_sign": {"agree": 2, "disagree": 0}, "on_each_pair's_order": {"agree": 1, "disagree": 0}, "mean_difference": -0.35, "mean_absolute_difference_as_percent_of_the_mean_size": 6.4, "mean_absolute_difference_in_changes_between_members_as_percent_of_their_mean_size": 50.0}, "r²SCAN-D4 against ωB97M-V": {"on_each_member's_sign": {"agree": 2, "disagree": 0}, "on_each_pair's_order": {"agree": 1, "disagree": 0}, "mean_difference": -1.25, "mean_absolute_difference_as_percent_of_the_mean_size": 22.7, "mean_absolute_difference_in_changes_between_members_as_percent_of_their_mean_size": 116.7}, "CCSD(T) against ωB97M-V": {"on_each_member's_sign": {"agree": 2, "disagree": 0}, "on_each_pair's_order": {"agree": 1, "disagree": 0}, "mean_difference": -0.25, "mean_absolute_difference_as_percent_of_the_mean_size": 4.5, "mean_absolute_difference_in_changes_between_members_as_percent_of_their_mean_size": 83.3}}}, {"quantity": "log₁₀ K of exchange, with no outer waters", "methods_and_checks": ["Single points in def2-TZVPD and SMD water, with any CCSD(T) in a local approximation (DLPNO) and near its basis limit, on B3LYP-D4's structures and vibrations of the lowest forms that a learned potential proposed, at 25 °C. Each species' form was chosen by ωB97M-V, allowing for outer waters, and so needn't be its lowest without them, or in another method. We found too few measured constants of this sort to check it. As a rough guide, this is the check of our binding constants. Against 553 binding constants that were measured, or follow from measured constants, ωB97M-V's values with no outer waters were 9.3 powers of ten off on average (185% of their mean size), with a mean error of +9.3."], "members": [{"member": "Si", "note": "[SiF(OH)₄]⁻ + HF ⇌ [SiF₂(OH)₃]⁻ + H₂O.", "ωB97M-V": 11.4, "PBE0-D3(BJ)": 11.3, "r²SCAN-D4": 11.8, "LC-ωPBE-D3(BJ)": 11.4, "CCSD(T)": 11.4}, {"member": "Ge", "note": "[GeF(OH)₄]⁻ + HF ⇌ [GeF₂(OH)₃]⁻ + H₂O.", "ωB97M-V": 9.7, "PBE0-D3(BJ)": 9.6, "r²SCAN-D4": 10.0, "LC-ωPBE-D3(BJ)": 10.0, "CCSD(T)": 9.3}], "agreement": {"margin": 0.5, "all methods": {"on_each_member's_sign": {"agree": 2, "disagree": 0}, "on_each_pair's_order": {"agree": 1, "disagree": 0}}, "PBE0-D3(BJ) against ωB97M-V": {"on_each_member's_sign": {"agree": 2, "disagree": 0}, "on_each_pair's_order": {"agree": 1, "disagree": 0}, "mean_difference": -0.1, "mean_absolute_difference_as_percent_of_the_mean_size": 0.9, "mean_absolute_difference_in_changes_between_members_as_percent_of_their_mean_size": 0.0}, "r²SCAN-D4 against ωB97M-V": {"on_each_member's_sign": {"agree": 2, "disagree": 0}, "on_each_pair's_order": {"agree": 1, "disagree": 0}, "mean_difference": 0.35, "mean_absolute_difference_as_percent_of_the_mean_size": 3.3, "mean_absolute_difference_in_changes_between_members_as_percent_of_their_mean_size": 5.9}, "LC-ωPBE-D3(BJ) against ωB97M-V": {"on_each_member's_sign": {"agree": 2, "disagree": 0}, "on_each_pair's_order": {"agree": 1, "disagree": 0}, "mean_difference": 0.15, "mean_absolute_difference_as_percent_of_the_mean_size": 1.4, "mean_absolute_difference_in_changes_between_members_as_percent_of_their_mean_size": 17.6}, "CCSD(T) against ωB97M-V": {"on_each_member's_sign": {"agree": 2, "disagree": 0}, "on_each_pair's_order": {"agree": 1, "disagree": 0}, "mean_difference": -0.2, "mean_absolute_difference_as_percent_of_the_mean_size": 1.9, "mean_absolute_difference_in_changes_between_members_as_percent_of_their_mean_size": 23.5}}}, {"quantity": "the product's shortest bond from the centre to that ligand, in Å", "methods_and_checks": ["B3LYP-D4 in C-PCM water, with no outer waters. Each species' form was chosen by ωB97M-V, allowing for outer waters, and so needn't be its lowest without them, or in another method."], "members": [{"member": "Si", "note": "In [SiF₂(OH)₃]⁻.", "B3LYP-D4": 1.698}, {"member": "Ge", "note": "In [GeF₂(OH)₃]⁻.", "B3LYP-D4": 1.838}]}]}